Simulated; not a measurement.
{"material": "amorphous SiO₂/largely crystalline HfO₂ with an oxide layer of 75% Pa and 25% Nb", "family": "dipole layers between amorphous silica and largely crystalline hafnia", "design": {"dopant": "Nb", "codopant": "Pa", "share": 75}, "added_cations_1e14_per_cm2": {"Nb": 1.81, "Pa": 5.44}, "method": "Learned potentials made this structure. NEP89 quenched the two films, and PET-MAD relaxed them, and then, with every mass set to 25 u, melted the middle of the stack at 5000 K, held it at 3200 K for 4.5 ps, cooled it to 1400 K in 9 ps and then to 100 K, and relaxed it. r²SCAN at 500 eV (PAW, Γ point, dipole correction) then relaxed it for up to 12 steps, towards 0.12 eV/Å. Atoms tagged 0 stayed where the potentials put them, and those tagged 2 moved as one body. The undoped stacks' and crystalline oxides' values were calculated beforehand in the DFT code, with the same PAW files. A threshold shift is the vacuum step of a blank, which is the same stack with a layer of HfO₂, less this stack's.", "check_against_measurements": "This method missed its check: for six elements, differences between mean shifts were 0.32 V off, where 0.25 was allowed and predicting no change gives 0.44. That supports a large change's direction, and not its size. The other quantities are unchecked. No measured shift was compared for Nb. No measured shift was compared for Pa.", "limits": "There is no silicon channel, gate metal or fixed charge, and the layer was put at the interface by hand. The potentials have no explicit long-range electrostatics. PET-MAD's energies favour large dipoles more than r²SCAN's do, so it probably exaggerates differences between layers. The slab's free faces can set its gap. The melt's height is fixed by an assumed volume for each oxide, which the added thickness mostly repeats.", "note": "This is one small glass. Its step scatters from glass to glass by 0.6 to 1.2 V, depending on the layer, so only the mean of many is a prediction. A state's shares are as the DFT code divides it among the atoms, and another division would give other shares.", "zero_of_the_shifts": "The blank only adds HfO₂ to HfO₂, which should shift nothing, yet its vacuum step lies 0.26 ± 0.05 V from that of the stack with no layer, for an unknown cause. So the zero of these shifts is unsure by about that much, and those from the blank were mostly more negative than the measured ones. This layer's mean shift is negative from the blank and positive from the stack with no layer, so the calculation doesn't show which way it moves a threshold.", "threshold_shift_of_all_cells_V": {"mean": -0.155, "standard_error": 0.06, "cells": 128, "mean_from_the_stack_with_no_layer": 0.11}, "r2SCAN": {"vacuum_step_hafnia_less_silica_eV": -0.07, "slab_gap_eV": 2.005, "highest_filled_state_shares": {"O": 0.95, "Si": 0.0, "Hf": 0.05, "Pa": 0.0, "Nb": 0.0}, "lowest_empty_state_shares": {"O": 0.43, "Si": 0.57, "Hf": 0.0, "Pa": 0.0, "Nb": 0.0}, "threshold_shift_V": -1.575, "largest_force_left_eV_per_angstrom": 0.088, "dopants": {"Nb": {"effective_coordination_number": 5.4, "oxygen_bond_angstrom": 1.985, "share_of_its_oxygens_on_Si": 0.09, "share_of_its_oxygens_on_Hf": 0.55}, "Pa": {"effective_coordination_number": 5.74, "oxygen_bond_angstrom": 2.202, "share_of_its_oxygens_on_Si": 0.33, "share_of_its_oxygens_on_Hf": 0.47}}, "Si_O_Si_bridges": 42, "oxygens_on_one_Si": 12, "O_O_bonds": 0}, "structure_from_the_learned_potentials": {"cell_angstrom": [10.5, 10.5, 30.0], "elements": "O Si Si O O Si Si O O Si O O Si O O O O O Si O O O O O O O O O Si O O Si O O O Si Si O O O Si O O O Si O O Si O O Si Si Si O Si O O O O Si O O Si Si Si O Si Si O O O O O O Hf O Hf Hf O O O O Hf Hf O Hf O O O O O O Hf Hf O O Hf Hf O O Hf O O Hf Hf O O O O Hf Hf O O Hf O O Hf O O O O O Hf O O Hf O Hf O Hf O O O O Hf O O O Hf O O O O Hf O O Pa O O O O Pa O O O Pa O Pa Pa O Nb O O Nb Pa O O O O O O O", "tags": "0111010000010110100011110101010100000000111101111010001110010101110110011122112221212211122212112211221222211112112111221212121112222212112211211111111111111111111111111111", "positions_angstrom": [[0.079, 10.281, 7.778], [5.999, 2.541, 11.46], [7.84, 5.998, 10.561], [0.958, 3.611, 9.934], [1.404, 2.57, 7.574], [7.138, 3.702, 9.063], [5.028, 10.358, 7.142], [2.867, 2.865, 5.464], [10.083, 4.404, 7.797], [9.795, 4.608, 6.186], [2.537, 8.238, 8.546], [8.872, 4.967, 11.274], [1.362, 2.436, 5.952], [9.52, 9.031, 12.43], [1.466, 9.942, 12.388], [9.0, 10.304, 5.618], [8.588, 7.44, 10.406], [5.268, 10.115, 8.721], [1.043, 3.939, 8.374], [8.203, 4.44, 5.835], [8.779, 10.095, 10.192], [5.862, 5.503, 14.924], [6.544, 6.143, 11.485], [0.344, 8.779, 10.087], [4.459, 1.349, 6.838], [0.808, 7.703, 13.722], [0.972, 0.906, 5.562], [4.719, 8.768, 14.212], [0.024, 10.211, 6.14], [2.137, 1.895, 11.495], [4.045, 9.175, 6.609], [2.661, 0.483, 12.128], [6.815, 3.069, 7.618], [0.403, 8.743, 5.619], [2.076, 5.134, 7.979], [9.358, 0.05, 8.83], [3.682, 5.298, 8.201], [0.218, 3.483, 5.425], [10.279, 6.094, 5.736], [7.656, 1.917, 5.499], [2.884, 5.828, 11.024], [8.529, 4.835, 14.37], [5.728, 0.464, 16.261], [3.62, 10.335, 10.978], [0.621, 7.326, 6.359], [3.884, 5.434, 9.788], [5.927, 1.007, 10.946], [5.15, 10.176, 10.426], [5.79, 8.893, 11.175], [2.228, 7.192, 6.148], [0.394, 9.203, 13.345], [4.264, 2.882, 6.31], [7.805, 0.562, 6.364], [8.265, 0.832, 7.909], [8.751, 3.344, 11.246], [5.924, 3.421, 10.083], [7.441, 5.316, 9.112], [6.435, 10.212, 6.36], [4.238, 3.925, 7.567], [7.454, 5.915, 15.001], [4.31, 6.599, 7.447], [1.571, 6.562, 10.331], [3.308, 7.849, 7.157], [1.203, 3.238, 11.601], [1.188, 7.68, 9.238], [8.445, 2.918, 9.691], [7.058, 3.302, 6.047], [9.435, 8.703, 10.893], [3.698, 6.74, 12.06], [5.545, 3.432, 5.43], [0.199, 7.421, 7.944], [7.493, 2.789, 12.115], [9.683, 7.316, 20.992], [4.25, 5.681, 18.942], [4.23, 3.807, 23.049], [0.348, 3.81, 24.523], [5.658, 9.045, 20.37], [3.037, 7.343, 18.9], [5.646, 5.562, 22.566], [3.116, 5.557, 22.761], [2.79, 0.306, 24.571], [8.848, 0.039, 17.043], [6.894, 2.056, 24.149], [0.174, 5.596, 20.463], [8.367, 5.558, 22.761], [6.895, 9.056, 24.149], [2.209, 8.743, 15.863], [9.538, 0.517, 20.846], [7.296, 4.797, 19.749], [8.039, 7.306, 24.573], [5.599, 3.81, 24.521], [5.643, 2.06, 22.564], [0.942, 7.158, 15.616], [1.645, 9.055, 24.151], [1.173, 3.276, 13.473], [9.979, 3.691, 20.901], [1.644, 5.556, 24.152], [4.231, 7.307, 23.05], [9.764, 3.56, 17.187], [4.526, 4.005, 20.872], [1.644, 2.056, 24.149], [0.349, 0.31, 24.522], [2.837, 0.37, 17.118], [9.482, 3.807, 23.049], [9.481, 7.309, 23.049], [0.348, 7.312, 24.525], [0.394, 2.061, 22.566], [7.586, 2.861, 15.97], [9.583, 9.069, 18.997], [8.584, 0.72, 18.956], [5.702, 5.686, 20.426], [3.117, 9.056, 22.761], [9.988, 8.126, 16.472], [7.992, 4.347, 17.985], [8.04, 0.306, 24.572], [4.708, 2.888, 15.553], [0.944, 4.704, 17.592], [1.681, 4.566, 19.496], [2.789, 7.304, 24.574], [3.116, 2.059, 22.76], [4.709, 1.944, 18.403], [8.366, 9.058, 22.761], [3.119, 0.292, 19.262], [2.79, 3.806, 24.575], [1.644, 7.171, 20.357], [9.48, 0.308, 23.048], [1.639, 0.138, 20.762], [3.72, 3.596, 19.081], [4.402, 0.09, 20.821], [4.23, 0.308, 23.048], [5.598, 0.311, 24.522], [0.396, 5.562, 22.567], [8.367, 2.058, 22.759], [5.598, 7.31, 24.524], [0.506, 8.919, 20.424], [0.395, 9.06, 22.565], [0.651, 1.956, 15.772], [2.938, 4.137, 17.181], [6.895, 5.556, 24.151], [5.645, 9.06, 22.566], [4.43, 7.401, 20.886], [7.058, 9.987, 19.273], [8.04, 3.806, 24.574], [0.602, 1.922, 20.501], [6.709, 7.413, 19.574], [3.299, 0.913, 13.576], [8.034, 8.181, 17.813], [4.176, 7.023, 16.73], [7.857, 5.986, 16.611], [2.316, 4.509, 11.795], [6.488, 8.488, 16.725], [4.232, 9.391, 16.189], [1.8, 9.167, 18.769], [2.434, 2.181, 19.652], [5.793, 4.251, 17.437], [9.803, 3.285, 15.01], [1.685, 6.597, 17.536], [5.583, 7.438, 12.853], [0.498, 10.41, 16.722], [4.881, 3.036, 12.487], [6.027, 2.2, 16.857], [3.332, 5.086, 14.753], [7.417, 7.255, 14.078], [4.45, 5.233, 16.317], [3.305, 3.082, 13.959], [4.342, 9.021, 18.691], [7.511, 2.324, 18.445], [0.548, 5.137, 15.601], [10.101, 2.725, 11.82], [9.75, 5.568, 18.648], [0.084, 10.122, 14.634], [0.101, 1.257, 18.587]]}, "structure_after_r2SCAN": {"cell_angstrom": [10.5, 10.5, 30.0], "elements": "O Si Si O O Si Si O O Si O O Si O O O O O Si O O O O O O O O O Si O O Si O O O Si Si O O O Si O O O Si O O Si O O Si Si Si O Si O O O O Si O O Si Si Si O Si Si O O O O O O Hf O Hf Hf O O O O Hf Hf O Hf O O O O O O Hf Hf O O Hf Hf O O Hf O O Hf Hf O O O O Hf Hf O O Hf O O Hf O O O O O Hf O O Hf O Hf O Hf O O O O Hf O O O Hf O O O O Hf O O Pa O O O O Pa O O O Pa O Pa Pa O Nb O O Nb Pa O O O O O O O", "tags": "0111010000010110100011110101010100000000111101111010001110010101110110011122112221212211122212112211221222211112112111221212121112222212112211211111111111111111111111111111", "positions_angstrom": [[0.079, 10.281, 7.778], [6.025, 2.537, 11.428], [7.858, 6.01, 10.435], [0.914, 3.64, 9.925], [1.404, 2.57, 7.574], [7.179, 3.69, 9.048], [5.028, 10.358, 7.142], [2.867, 2.865, 5.464], [10.083, 4.404, 7.797], [9.795, 4.608, 6.186], [2.537, 8.238, 8.546], [8.884, 5.023, 11.199], [1.362, 2.436, 5.952], [9.57, 8.966, 12.385], [1.52, 9.888, 12.182], [9.0, 10.304, 5.618], [8.562, 7.47, 10.294], [5.268, 10.115, 8.721], [1.043, 3.939, 8.374], [8.203, 4.44, 5.835], [8.762, 10.114, 10.196], [6.137, 5.497, 14.711], [6.516, 6.114, 11.3], [0.317, 8.802, 10.023], [4.459, 1.349, 6.838], [0.986, 7.625, 13.493], [0.972, 0.906, 5.562], [4.949, 8.782, 14.008], [0.024, 10.211, 6.14], [2.061, 1.813, 11.24], [4.045, 9.175, 6.609], [2.672, 0.487, 11.955], [6.815, 3.069, 7.618], [0.403, 8.743, 5.619], [2.076, 5.134, 7.979], [9.358, 0.05, 8.83], [3.682, 5.298, 8.201], [0.218, 3.483, 5.425], [10.279, 6.094, 5.736], [7.656, 1.917, 5.499], [2.898, 5.842, 11.011], [8.773, 4.76, 14.18], [5.97, 0.426, 15.907], [3.68, 10.335, 10.868], [0.621, 7.326, 6.359], [3.896, 5.441, 9.777], [6.008, 0.994, 10.933], [5.219, 10.18, 10.392], [5.868, 8.878, 11.093], [2.228, 7.192, 6.148], [0.514, 9.123, 13.183], [4.264, 2.882, 6.31], [7.805, 0.562, 6.364], [8.265, 0.832, 7.909], [8.77, 3.403, 11.246], [5.955, 3.419, 10.051], [7.488, 5.3, 9.004], [6.435, 10.212, 6.36], [4.238, 3.925, 7.567], [7.739, 5.884, 14.761], [4.31, 6.599, 7.447], [1.58, 6.588, 10.336], [3.308, 7.849, 7.157], [1.272, 3.215, 11.543], [1.189, 7.685, 9.231], [8.489, 2.925, 9.694], [7.058, 3.302, 6.047], [9.42, 8.702, 10.844], [3.749, 6.748, 12.026], [5.545, 3.432, 5.43], [0.199, 7.421, 7.944], [7.504, 2.841, 12.091], [10.035, 7.221, 20.66], [4.645, 5.532, 18.479], [4.595, 3.711, 22.726], [0.713, 3.714, 24.2], [6.032, 8.929, 20.059], [3.372, 7.216, 18.632], [6.011, 5.466, 22.243], [3.481, 5.461, 22.438], [3.155, 0.21, 24.248], [9.167, -0.126, 16.807], [7.259, 1.96, 23.826], [0.533, 5.5, 20.16], [8.732, 5.461, 22.438], [7.26, 8.959, 23.826], [2.469, 8.698, 15.625], [9.886, 0.431, 20.539], [7.678, 4.679, 19.565], [8.404, 7.209, 24.25], [5.964, 3.714, 24.198], [6.008, 1.964, 22.241], [1.293, 7.033, 15.362], [2.01, 8.958, 23.828], [1.391, 3.11, 13.33], [10.334, 3.589, 20.562], [2.01, 5.46, 23.828], [4.596, 7.211, 22.727], [9.988, 3.506, 16.864], [4.864, 3.946, 20.534], [2.01, 1.96, 23.826], [0.714, 0.214, 24.199], [3.158, 0.28, 16.889], [9.847, 3.711, 22.726], [9.846, 7.212, 22.726], [0.713, 7.215, 24.202], [0.759, 1.965, 22.242], [7.99, 2.464, 15.447], [9.967, 9.031, 18.683], [8.929, 0.656, 18.664], [6.057, 5.59, 20.116], [3.482, 8.96, 22.438], [10.338, 7.984, 16.216], [8.335, 4.353, 17.782], [8.405, 0.21, 24.249], [5.096, 2.91, 15.308], [1.251, 4.552, 17.28], [2.04, 4.464, 19.174], [3.154, 7.208, 24.251], [3.481, 1.962, 22.437], [5.095, 1.901, 18.08], [8.731, 8.961, 22.438], [3.458, 0.177, 19.019], [3.156, 3.71, 24.252], [1.995, 7.051, 20.068], [9.845, 0.212, 22.725], [1.982, 0.031, 20.454], [4.034, 3.462, 18.793], [4.792, -0.015, 20.503], [4.595, 0.212, 22.725], [5.963, 0.215, 24.199], [0.761, 5.465, 22.244], [8.732, 1.962, 22.436], [5.963, 7.214, 24.202], [0.846, 8.81, 20.12], [0.76, 8.964, 22.242], [0.972, 1.848, 15.592], [3.277, 3.946, 16.862], [7.26, 5.46, 23.828], [6.01, 8.964, 22.243], [4.761, 7.274, 20.517], [7.423, 9.886, 18.973], [8.406, 3.71, 24.25], [0.941, 1.835, 20.202], [7.056, 7.298, 19.225], [3.316, 0.934, 13.388], [8.404, 8.155, 17.485], [4.478, 7.006, 16.43], [8.165, 6.019, 16.368], [2.351, 4.504, 11.738], [6.78, 8.499, 16.444], [4.601, 9.255, 16.041], [2.168, 9.02, 18.484], [2.779, 2.066, 19.375], [6.308, 4.197, 17.076], [10.004, 3.118, 14.751], [2.05, 6.424, 17.251], [5.701, 7.392, 12.717], [0.899, 10.299, 16.491], [4.856, 2.992, 12.41], [6.421, 2.102, 16.522], [3.635, 5.052, 14.587], [7.639, 7.186, 13.791], [4.802, 5.166, 16.15], [3.432, 3.0, 14.021], [4.692, 8.924, 18.388], [7.875, 2.272, 18.054], [0.864, 5.001, 15.313], [10.121, 2.844, 11.891], [10.112, 5.485, 18.342], [0.282, 10.06, 14.468], [0.42, 1.21, 18.288]]}, "run_times": ["melt and quench of 2 cells with the learned potential PET-MAD, 64 runs (172 atoms): 2,257 to 5,533 s each on 4 vCPUs (AMD EPYC, Intel Xeon).", "r²SCAN relaxation, 128 runs (172 atoms): 308 to 2,374 s each on 16 vCPUs (AMD EPYC, Intel Xeon).", "HSE06 single point, 4 runs (172 atoms): 555 to 691 s each on 16 vCPUs (AMD EPYC)."]}